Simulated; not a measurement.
{"formula": "MnHfSnO6", "space_group": "P4_2nm", "property": "phonon spectrum", "method": {"name": "harmonic phonons by finite displacements in r²SCAN+U", "program": "The DFT code for the forces and phonopy 4.13 for the interpolation, with our own scripts for the force constants and sums", "known_error": "In our tests of r²SCAN on magnetic insulators, mostly with a U, the highest optical frequency at Γ, without any longitudinal shift, was typically 1% from the measured one and at worst 35% (17 crystals), and the entropy, which lacks the spins' part, up to 22% too low (4)."}, "notes": ["The force constants are from frozen waves at 6 distinct wavevectors, on a superlattice that is at least 9 Å across.", "The LO–TO splitting is from Born charges and ε∞ found by perturbation theory with PBEsol+U, on the crystal as relaxed in PBEsol+U, with a U of 3.9 eV on Mn, so the longitudinal modes and the highest frequency are less sure than the rest.", "On a superlattice under 10 Å across the displacements may be off by 5% or more, since it has few of the long waves on which they rest.", "The sums over the modes are given whether or not the crystal survives to each temperature, and leave out anharmonicity, thermal expansion and the spins' part.", "An instability between the calculated wavevectors could be missed, as could a weak one to a uniform strain.", "The Debye temperature is that of a Debye spectrum with the same mean frequency, and can lie far from the usual one, which rests on the sound waves.", "The dispersion's lines are in the reciprocal axes of the conventional cell, and run from Γ up to the wave that doubles the primitive cell. A point with * is interpolated, which is least sure for the lowest branches, and can make a real mode imaginary. At ζ = 0 the longitudinal modes have their shift for that direction. On a superlattice under 10 Å across, a low mode with * can be off by half or more, as one was in our test of HfVGe.", "The values leave out spin–orbit coupling.", "The remaining notes are on the crystal's structure and ground state.", "In our tests on oxides, the gap in r²SCAN with a U missed measured ones by 0.5 eV on average, and was about as often too wide as too narrow.", "r²SCAN+U can choose the wrong magnetic order, or give one to a crystal that really has none."], "values": {"has_imaginary_modes": false, "highest_frequency_cm-1": 788, "optical_frequencies_at_gamma_cm-1": [78, 78, 123, 136, 143, 143, 173, 173, 192, 226, 229, 229, 230, 259, 266, 266, 287, 287, 316, 334, 335, 340, 340, 357, 357, 375, 403, 443, 447, 447, 460, 460, 499, 502, 502, 518, 518, 528, 542, 542, 565, 567, 602, 602, 643, 653, 655, 694, 696, 759, 788], "frequencies_at_zone_boundary_cm-1": {"Z": [58, 58, 64, 64, 130, 130, 130, 130, 152, 152, 178, 178, 199, 199, 230, 230, 267, 267, 282, 282, 298, 298, 340, 340, 346, 346, 359, 359, 393, 393, 450, 450, 462, 462, 498, 498, 514, 514, 518, 518, 542, 542, 567, 567, 602, 602, 641, 641, 674, 674, 697, 697, 776, 776], "M": [62, 62, 84, 84, 111, 111, 158, 158, 173, 173, 219, 219, 234, 234, 253, 253, 254, 254, 267, 267, 273, 273, 301, 301, 344, 344, 359, 359, 402, 402, 453, 453, 467, 467, 473, 473, 502, 502, 515, 515, 527, 527, 533, 533, 547, 547, 607, 607, 687, 687, 731, 731, 774, 774], "A": [64, 64, 90, 90, 135, 135, 144, 150, 199, 199, 200, 205, 228, 228, 250, 250, 252, 252, 252, 256, 265, 271, 297, 304, 346, 356, 359, 359, 410, 410, 458, 458, 468, 468, 473, 482, 490, 511, 511, 516, 526, 527, 529, 529, 546, 546, 607, 607, 684, 688, 727, 739, 765, 778], "X": [101, 101, 110, 110, 136, 136, 151, 151, 167, 167, 177, 177, 220, 220, 233, 233, 254, 254, 285, 285, 290, 290, 334, 334, 343, 343, 347, 347, 400, 400, 444, 444, 460, 460, 485, 485, 505, 505, 514, 514, 538, 538, 575, 575, 619, 619, 637, 637, 677, 677, 709, 709, 770, 770], "R": [105, 105, 113, 113, 138, 138, 149, 149, 159, 159, 206, 206, 213, 213, 220, 220, 259, 259, 279, 279, 280, 280, 328, 328, 344, 344, 355, 355, 396, 396, 445, 445, 470, 470, 478, 478, 514, 514, 522, 522, 534, 534, 570, 570, 617, 617, 650, 650, 652, 652, 731, 731, 758, 758]}, "dispersion_cm-1": {"(ζ, 0, 0)": {"ζ = 0": [0, 0, 0, 78, 78, 123, 137, 143, 143, 173, 179, 192, 226, 229, 230, 247, 259, 266, 275, 287, 294, 316, 334, 335, 340, 341, 357, 375, 396, 403, 443, 447, 447, 460, 469, 499, 502, 502, 518, 528, 530, 542, 565, 567, 582, 602, 643, 653, 655, 694, 696, 721, 759, 788], "ζ = 1/4*": [64, 84, 92, 95, 107, 124, 145, 149, 152, 166, 170, 196, 201, 219, 246, 253, 254, 269, 270, 282, 293, 317, 328, 335, 337, 340, 354, 363, 400, 400, 443, 449, 458, 465, 476, 490, 496, 505, 517, 521, 533, 538, 562, 568, 597, 628, 632, 657, 668, 675, 690, 738, 750, 783], "ζ = 1/2": [101, 101, 110, 110, 136, 136, 151, 151, 167, 167, 177, 177, 220, 220, 233, 233, 254, 254, 285, 285, 290, 290, 334, 334, 343, 343, 347, 347, 400, 400, 444, 444, 460, 460, 485, 485, 505, 505, 514, 514, 538, 538, 575, 575, 619, 619, 637, 637, 677, 677, 709, 709, 770, 770]}, "(ζ, ζ, 0)": {"ζ = 0": [0, 0, 0, 78, 78, 123, 137, 143, 143, 173, 179, 192, 226, 229, 230, 247, 259, 266, 275, 287, 294, 316, 334, 335, 340, 341, 357, 375, 396, 403, 443, 447, 447, 460, 469, 499, 502, 502, 518, 528, 530, 542, 565, 567, 582, 602, 643, 653, 655, 694, 696, 721, 759, 788], "ζ = 1/4*": [66, 74, 82, 108, 117, 135, 150, 152, 170, 173, 184, 185, 210, 221, 242, 251, 254, 266, 271, 280, 281, 305, 323, 327, 334, 342, 348, 374, 396, 401, 449, 452, 460, 465, 466, 485, 494, 511, 512, 526, 529, 541, 550, 559, 588, 603, 624, 638, 667, 692, 701, 740, 757, 784], "ζ = 1/2": [62, 62, 84, 84, 111, 111, 158, 158, 173, 173, 219, 219, 234, 234, 253, 253, 254, 254, 267, 267, 273, 273, 301, 301, 344, 344, 359, 359, 402, 402, 453, 453, 467, 467, 473, 473, 502, 502, 515, 515, 527, 527, 533, 533, 547, 547, 607, 607, 687, 687, 731, 731, 774, 774]}, "(0, 0, ζ)": {"ζ = 0": [0, 0, 0, 78, 78, 123, 137, 143, 143, 173, 173, 192, 226, 229, 229, 237, 259, 266, 266, 287, 287, 316, 334, 340, 340, 354, 357, 357, 375, 403, 447, 447, 460, 460, 499, 502, 502, 518, 518, 527, 542, 542, 565, 567, 602, 602, 642, 653, 655, 659, 694, 699, 760, 788], "ζ = 1/4*": [34, 34, 69, 75, 75, 132, 136, 136, 146, 176, 176, 178, 205, 225, 229, 229, 266, 266, 273, 285, 285, 322, 329, 340, 340, 353, 358, 358, 382, 401, 449, 449, 460, 460, 501, 501, 504, 518, 518, 523, 542, 542, 566, 566, 602, 602, 642, 644, 668, 668, 697, 697, 766, 785], "ζ = 1/2": [58, 58, 64, 64, 130, 130, 130, 130, 152, 152, 178, 178, 199, 199, 230, 230, 267, 267, 282, 282, 298, 298, 340, 340, 346, 346, 359, 359, 393, 393, 450, 450, 462, 462, 498, 498, 514, 514, 518, 518, 542, 542, 567, 567, 602, 602, 641, 641, 674, 674, 697, 697, 776, 776]}}, "density_of_states": {"bin_width_cm-1": 40, "percent_of_modes": [0, 2, 6, 7, 7, 5, 10, 4, 9, 4, 2, 9, 8, 8, 3, 5, 3, 3, 3, 3]}, "mean_frequency_cm-1": 386, "mean_frequency_by_element_cm-1": {"Mn": 336, "Hf": 152, "Sn": 209, "O": 463}, "debye_temperature_of_the_mean_frequency_K": 740, "widest_gap_cm-1": 32, "branch_groups": [{"branches": 30, "range_cm-1": [0, 410], "kinetic_energy_percent": {"O": 45, "Hf": 19, "Sn": 19, "Mn": 17}}, {"branches": 22, "range_cm-1": [442, 744], "kinetic_energy_percent": {"O": 93}}, {"branches": 2, "range_cm-1": [750, 788], "kinetic_energy_percent": {"O": 97}}], "zero_point_energy_meV_per_atom": 71.7, "vibrational_free_energy_meV_per_atom": {"50 K": 72, "100 K": 70, "200 K": 63, "298 K": 49, "600 K": -31, "1000 K": -190}, "vibrational_entropy_J_per_K_mol_atoms": {"50 K": 0.9, "100 K": 3.8, "200 K": 10.8, "298 K": 17.3, "600 K": 32.0, "1000 K": 44.1}, "isochoric_heat_capacity_J_per_K_mol_atoms": {"50 K": 2.2, "100 K": 6.6, "200 K": 14.1, "298 K": 18.4, "600 K": 22.9, "1000 K": 24.2}, "isochoric_specific_heat_at_298_K_J_per_g_K": 0.37, "mean_on_site_force_constant_N_per_m": {"Mn": 420, "Hf": 341, "Sn": 398, "O": 230}, "rms_displacement_along_one_axis_at_298_K_Å": {"Mn": 0.052, "Hf": 0.059, "Sn": 0.055, "O": 0.072}, "rms_displacement_along_one_axis_at_0_K_Å": {"Mn": 0.034, "Hf": 0.028, "Sn": 0.029, "O": 0.053}, "rms_displacement_by_axis_at_298_K_Å": {"Mn": {"c": 0.049, "perpendicular to c": 0.054}, "Hf": {"c": 0.052, "perpendicular to c": 0.062}, "Sn": {"c": 0.049, "perpendicular to c": 0.057}, "O": {"c": 0.064, "perpendicular to c": 0.076}}}, "structure": {"cell": {"a": 4.677, "c": 9.297}, "sites": [["Mn", "2a", 0, 0, 0], ["Hf", "2a", 0, 0, 0.3328], ["Sn", "2a", 0, 0, 0.6656], ["O", "4c", 0.1894, 0.1894, 0.1562], ["O", "4c", 0.1868, 0.1868, 0.8428], ["O", "4c", 0.2096, 0.2096, 0.4996]], "relaxed_in": "r²SCAN+U (U = 1.7 eV on Mn)", "starting_structure": "a calculated one from the Alexandria database"}, "ground_state": {"method": "r²SCAN+U", "program": "dft", "energy_above_hull_meV_per_atom": 72, "magnetic_order": "antiferromagnetic"}, "notes_on_the_results": {"notes": ["The optical frequencies at Γ are without the shift of the longitudinal modes, which takes none above the highest.", "The zone's boundary is listed only where a wave doubles the cell. The softest mode there has 61% of its kinetic energy on Hf, 21% on Sn and 11% on O, and moves the atoms mostly perpendicular to c. Hf moves furthest.", "The forces are those of its calculated antiferromagnetic order at 0 K."]}, "run_times": {"this_property": ["r²SCAN+U single point, 74 runs (spin-polarised): from 24 s (36 atoms, 64 k-points) to 2.4 min (72 atoms, 32 k-points) on 16 vCPUs (AMD EPYC), summing to 88 min.", "PBEsol+U single point (36 atoms, 32 k-points, spin-polarised): 32 s on 4 vCPUs (AMD EPYC).", "PBEsol+U single point (36 atoms, 100 k-points, spin-polarised): 21 s on 16 vCPUs (AMD EPYC).", "PBEsol+U relaxation (36 atoms, 32 k-points, spin-polarised, 5 steps): 16 s on 16 vCPUs (AMD EPYC).", "PBEsol+U single point with band energies, 2 runs (36 atoms, 100 k-points, spin-polarised): 16 s (bands at 3 k-points) and 42 s (bands at 39 k-points) on 16 vCPUs (AMD EPYC).", "PBEsol+U DFPT permittivity and Born charges with their ground state (36 atoms, 75 k-points, further k-points of its own for the field's response, spin-polarised): 2.4 min on 16 vCPUs (AMD EPYC).", "phonopy, phonon spectrum and thermal properties from given force constants (18 atoms): 3 s on 4 vCPUs (AMD EPYC).", "phonopy, phonon density of states from given force constants (18 atoms): 1 s on 4 vCPUs (AMD EPYC).", "phonopy, phonon dispersion from given force constants (18 atoms): 2 s on 4 vCPUs (AMD EPYC).", "Together these used 25 vCPU-hours."]}}